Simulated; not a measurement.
{"formula": "CaY5In3", "space_group": "P6_3/mcm", "property": "relaxed structure and formation energy", "method": {"name": "r²SCAN", "program": "dft", "known_error": "On alloys and other crystals with few anions or none in our tests, it missed measured formation enthalpies by 0.05 eV per atom and volumes by 1.5% on average. Its competing phases and elements may have used any of our builds. Put on one zero, their energies agreed within 0.13 meV per atom in nine of ten, but about one magnetic run in fifty ended in another state."}, "notes": ["A learned potential took the relaxation's first steps, and DFT finished it. No distortion of lower symmetry was looked for, except any that an order of spins or orbitals brings, so the crystal may be unstable against one.", "The hull is built from a list of measured and predicted phases of these elements, in the same method. Most of those were relaxed by a learned potential and then loosely by DFT, which in a few left the potential's cell as it was.", "In our tests the cohesive energies of 22 transition metals missed by 0.4 eV per atom on average, and a compound carries its elements' errors in proportion.", "The states at the Fermi level are averaged over about 0.1 eV.", "A label such as Y1 counts that element's sites, in the structure's order.", "The formation energy is relative to fcc Ca, hcp Y (ferromagnetic in r²SCAN, unlike the real metal; the moments lower that metal by about 40 meV per Y atom) and tetragonal In.", "Our list of phases has no other structure of this formula, so none was compared.", "r²SCAN can give a metal moments that are too large, or that the real one lacks, and can choose the wrong order."], "caution": "Some of these results are doubtful; see the notes after them.", "values": {"formation_energy_eV_per_atom": -0.503, "energy_above_hull_meV_per_atom": 0, "cohesive_energy_eV_per_atom": 3.82, "band_gap_eV": 0.0, "states_at_fermi_level_per_eV_per_atom": 0.39, "unenhanced_sommerfeld_coefficient_mJ_per_K2_per_mol_of_atoms": 0.93, "density_g_per_cm3": 5.34, "volume_Å3_per_atom": 28.63, "magnetic_order": "ferromagnetic", "kind_of_order_is_decided_in_this_method": false, "net_moment_μB_per_formula_unit": 1.76, "dimensions_of_bonding": 3, "is_polar": false, "nearest_neighbours_Å": {"Y–In": 3.1, "Ca–Ca": 3.41, "Y–Y": 3.41}, "neighbours": {"Ca": "2 Ca at 3.41 Å, 6 Y at 3.53 Å and 6 In at 3.59 Å", "Y1": "8 Y (2 at 3.41 and 6 at 3.56 Å) and 6 In at 3.53 Å", "Y2": "5 In (1 at 3.10, 2 at 3.12 and 2 at 3.41 Å), 2 Ca at 3.53 Å and 4 Y at 3.56 Å", "In": "9 Y at 3.10 to 3.53 Å and 2 Ca at 3.59 Å"}, "lowest_mixture_of_other_formulas": [{"formula": "CaY3In2", "space_group": "Pmma", "share_of_atoms": 0.667, "formation_energy_eV_per_atom": -0.505, "structure_is_from": "Alexandria"}, {"formula": "Y2In", "space_group": "P6_3/mmc", "share_of_atoms": 0.333, "formation_energy_eV_per_atom": -0.495, "structure_is_from": "the Materials Project"}], "energy_above_that_mixture_meV_per_atom": -2}, "structure": {"cell": {"a": 9.345, "c": 6.812}, "sites": [["Ca", "2b", 0, 0, 0], ["Y", "4d", "1/3", "2/3", 0], ["Y", "6g", 0.3305, 0, 0.25], ["In", "6g", 0.6623, 0, 0.25]], "relaxed_in": "r²SCAN", "before_relaxation": {"source": "a calculated one from the Open Quantum Materials Database", "space_group": "P6_3/mcm", "cell": {"a": 9.355, "c": 6.786}, "sites": [["Ca", "2b", 0, 0, 0], ["Y", "4d", "1/3", "2/3", 0], ["Y", "6g", 0.3319, 0, 0.25], ["In", "6g", 0.6633, 0, 0.25]]}}, "notes_on_the_results": {"notes": ["The relaxed crystal is itself among the listed phases, one from OQMD.", "The magnetic order is undecided, since the lowest states are too close to rank with confidence.", "A distortion to a lower symmetry shifts atoms by up to 0.06 Å, which is averaged out in the structure that is given."]}, "run_times": {"relaxation_and_ground_state": ["The learned potential PET-MAD, first guess at the structure, which DFT may not use (18 atoms): 9 s on 4 vCPUs (AMD EPYC).", "r²SCAN single point, 4 runs (18 atoms): from 13 s (80 k-points, light settings) to 48 s (80 k-points, spin-polarised, light settings) on 4 vCPUs (AMD EPYC), summing to 2.1 min.", "r²SCAN single point, 17 runs (spin-polarised): from 11 s (18 atoms, 96 k-points, light settings) to 2.3 min (36 atoms, 144 k-points) on 16 vCPUs (AMD EPYC), summing to 14 min.", "r²SCAN relaxation, 4 runs (spin-polarised): from 27 s (18 atoms, 96 k-points, 5 steps) to 3.6 min (36 atoms, 144 k-points, 5 steps) on 16 vCPUs (AMD EPYC), summing to 8.2 min.", "r²SCAN single point, 2 runs (spin-polarised, light settings): 38 s (18 atoms, 80 k-points) and 88 s (36 atoms, 40 k-points) on 16 vCPUs (AMD EPYC).", "r²SCAN single point (18 atoms, 80 k-points, spin-polarised, light settings): 2.6 min on 4 vCPUs (AMD EPYC).", "r²SCAN single point with band energies (18 atoms, 216 k-points, bands at 68 k-points, spin-polarised): 77 s on 16 vCPUs (AMD EPYC).", "Together these used 7.0 vCPU-hours."]}}